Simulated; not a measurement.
{"formula": "SrPdPtO6", "space_group": "P312", "property": "band gap and magnetic moments under pressure", "method": {"name": "r²SCAN, from cells of slightly less and more volume with the shape and atoms relaxed, at 0 K", "program": "dft", "known_error": "In our tests of r²SCAN on nine mostly stiff crystals without moments, the gap's dE/d ln V was on average 1.0 eV from the measured one and its dE/dP 7 meV per GPa, though a soft crystal's error per GPa can be many times that, and those tests say nothing of a magnet's slopes."}, "notes": ["The remaining notes are on the crystal's structure and ground state.", "With spin–orbit coupling a gap in r²SCAN is usually too narrow, so it needn't be nearer the real one than the gap without.", "The magnetic orders were compared without spin–orbit coupling, which is strong on Pt, and can change which is lowest.", "r²SCAN can choose the wrong magnetic order, or give one to a crystal that really has none."], "caution": "Some of these results are doubtful; see the notes after them.", "values": {"gap_slope_with_pressure_meV_per_GPa": -4.7, "gap_slope_with_log_volume_eV": 0.43, "least_direct_gap_slope_with_log_volume_eV": -0.55, "log_moment_slope_with_log_volume": 0.26, "hydrostatic_bulk_modulus_GPa": 92.1}, "structure": {"cell": {"a": 5.203, "c": 5.373}, "sites": [["Sr", "1a", 0, 0, 0], ["Pd", "1d", "1/3", "2/3", 0.5], ["Pt", "1f", "2/3", "1/3", 0.5], ["O", "6l", 0.3747, 0.0034, 0.7018]], "relaxed_in": "r²SCAN", "starting_structure": "a calculated one from the Alexandria database"}, "ground_state": {"method": "r²SCAN", "program": "dft", "energy_above_hull_meV_per_atom": 82, "band_gap_eV": 0.18, "band_gap_with_spin_orbit_eV": 0.0, "magnetic_order": "antiferromagnetic"}, "notes_on_the_results": {"notes": ["With 1% less and more volume (steps of 0.01 in ln V), and the shape and atoms relaxed, in the same magnetic order, the pressure changes by +0.94 and −0.90 GPa, which is a bulk modulus of 92.1 GPa. Each 1% of volume changes a by 0.16% and c by 0.68%.", "The r²SCAN gap changes by −4 meV when squeezed and by +4 meV when stretched, so dE/d ln V is 0.43 eV and dE/dP is −4.7 meV per GPa.", "The least direct gap changes by +6 meV when squeezed and by −5 meV when stretched, so its dE/d ln V is −0.55 eV and its dE/dP is 6.0 meV per GPa.", "The integral of the spin density's size, which is 0.23 μB per atom, changes by −0.27% when squeezed and by +0.25% when stretched, so d ln m/d ln V is 0.26.", "A slope of under 1 eV in the volume is within the method's error, so even its sign is unsure.", "Spin–orbit coupling closes the gap in r²SCAN, so these values, which leave it out, may be far off.", "The remaining notes are on the crystal's structure and ground state.", "Without a U, the gap in r²SCAN of a compound with moments on an open d shell can be several times too narrow."]}, "run_times": {"this_property": ["r²SCAN relaxation in a fixed cell, 5 runs (18 atoms, 196 k-points, spin-polarised): from 13 s (1 step) to 26 s (4 steps) on 16 vCPUs (AMD EPYC), summing to 91 s.", "r²SCAN single point with band energies, 3 runs (18 atoms, 196 k-points, spin-polarised): from 24 s (bands at 70 k-points) to 28 s (bands at 88 k-points) on 16 vCPUs (AMD EPYC), summing to 77 s.", "Together these used 45 vCPU-minutes."]}}